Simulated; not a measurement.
{"series": "Mg in place of Si at the dislocations of 3C-SiC", "what_changes": "the dislocation", "about": "These values are gathered from the members' own records, and the series may have further members that aren't given here. A pair of members is compared in the methods that have both. The methods disagree on it if two put it in opposite orders, each by more than any stated margin, and it's otherwise too close to tell if one is within that margin. Signs are counted likewise. A percentage is null where the mean size is within the margin. Agreement between methods doesn't show that they're right.", "quantities": [{"quantity": "the binding energy at the best place found, with the Fermi level at mid-gap unless a note says otherwise, in eV (positive for attraction)", "methods_and_checks": ["Plane-wave PAW DFT, on periodic arrays of dislocations 1 to 4 nm apart. r²SCAN relaxed the structures, and the other methods are single points. This kind of calculation missed its small check against measurements. In Si, r²SCAN binds neutral O 44% and neutral B 90% more strongly than measured, and neutral Au 53% more weakly, though measurements average over sites. A weaker check of sites, mostly against images of nitride alloys, passed with 9 of 10: in eight cases in GaN, AlN and diamond (four from one experiment) r²SCAN puts the solute on the observed side of the core, as its size alone would, and in GaN it picks the dislocation that gathers more Al, but not the one that gathers more Mg. Binding energies in other hosts, and the charge levels, are unchecked."], "members": [{"member": "90° Shockley partial (C core; double period)", "note": "Its charge is 0 at the core and −1 in the perfect crystal.", "r²SCAN": 1.55, "HSE06": 1.74, "dielectric-dependent r²SCAN hybrid": 1.7}, {"member": "90° Shockley partial (Si core; double period)", "note": "Its charge is 0 at the core and −1 in the perfect crystal.", "r²SCAN": 2.54, "HSE06": 2.81, "dielectric-dependent r²SCAN hybrid": 2.69}, {"member": "30° Shockley partial (C core)", "note": "Its charge is −1 at the core and −1 in the perfect crystal.", "r²SCAN": 1.4, "HSE06": 1.47, "dielectric-dependent r²SCAN hybrid": 1.48}, {"member": "30° Shockley partial (Si core)", "note": "Its charge is 0 at the core and −1 in the perfect crystal. Its record lists doubts.", "r²SCAN": 2.34, "HSE06": 2.63, "dielectric-dependent r²SCAN hybrid": 2.52}, {"member": "Lomer edge dislocation (C core)", "note": "Its charge is −1 at the core and −1 in the perfect crystal. Its record lists doubts.", "r²SCAN": 2.44, "HSE06": 2.45, "dielectric-dependent r²SCAN hybrid": 2.49}, {"member": "Lomer edge dislocation (Si core)", "note": "Its charge is −1 at the core and −1 in the perfect crystal. Its record lists doubts.", "r²SCAN": 1.89, "HSE06": 1.95, "dielectric-dependent r²SCAN hybrid": 1.97}, {"member": "perfect screw dislocation (glide set)", "note": "Its charge is 0 at the core and −1 in the perfect crystal.", "r²SCAN": 1.89, "HSE06": 1.98, "dielectric-dependent r²SCAN hybrid": 1.98}], "agreement": {"margin": 0.03, "all methods": {"on_each_member's_sign": {"agree": 7, "disagree": 0}, "on_each_pair's_order": {"agree": 19, "disagree": 1, "too_close_to_tell": 1}}, "HSE06 against r²SCAN": {"on_each_member's_sign": {"agree": 7, "disagree": 0}, "on_each_pair's_order": {"agree": 19, "disagree": 1, "too_close_to_tell": 1}, "mean_difference": 0.14, "mean_absolute_difference_as_percent_of_the_mean_size": 7.0, "mean_absolute_difference_in_changes_between_members_as_percent_of_their_mean_size": 24.4}, "dielectric-dependent r²SCAN hybrid against r²SCAN": {"on_each_member's_sign": {"agree": 7, "disagree": 0}, "on_each_pair's_order": {"agree": 19, "disagree": 0, "too_close_to_tell": 2}, "mean_difference": 0.111, "mean_absolute_difference_as_percent_of_the_mean_size": 5.6, "mean_absolute_difference_in_changes_between_members_as_percent_of_their_mean_size": 10.6}}}]}